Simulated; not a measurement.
{"formula": "Cs2PdTeS", "space_group": "Imm2", "property": "refractive index and optical absorption", "method": {"name": "r²SCAN+rVV10 by independent particles, moved to HSE06's gap, without excitons, local fields, phonons or spin–orbit coupling", "program": "dft", "known_error": "In our tests on 54 crystals with direct gaps over 1.2 eV, it missed the refractive index measured below the gap by 3% on average, while Abbe numbers were about a quarter too high, and absorption near the edge was often only half the measured."}, "notes": ["If p, d or f levels of Te form a band edge, spin–orbit coupling mixes them, which can brighten a weak or forbidden transition, though not one that parity forbids.", "The onsets share the error of HSE06's gap. In our tests on nine compounds of Pd, Pt or Ir without moments, none an oxide, fluoride or chloride, HSE06 missed the measured gap by 0.3 eV on average, either way.", "Coordinates of k are in the reciprocal axes of the conventional cell.", "The remaining notes are on the crystal's structure and ground state.", "Without spin–orbit coupling, a narrow gap in r²SCAN+rVV10 of a compound of Sb, Te, Hg or Tl can be too wide as well as too narrow."], "caution": "Some of these results are doubtful; see the notes after them.", "values": {"refractive_index_at_long_wavelengths": 2.43, "electronic_permittivity": 5.9, "refractive_index_at_589_nm": 2.78, "refractive_index_at_589_nm_by_polarisation": {"along a": 3.36, "along b": 2.2, "along c": 2.64}, "birefringence_at_long_wavelengths": 0.673, "birefringence_at_589_nm": 1.162, "abbe_number": null, "onset_of_direct_absorption_at_1_per_μm_eV": 2.52, "onset_above_band_gap_eV": 0.65, "onset_of_direct_absorption_at_10_per_μm_eV": 2.63, "direct_absorption_at_589_nm_per_μm": 0, "efficiency_of_an_ideal_solar_cell_0.5_μm_thick_by_direct_absorption_percent": 8.9}, "structure": {"cell": {"a": 3.866, "b": 10.878, "c": 7.899}, "sites": [["Cs", "4d", 0, 0.1887, 0], ["Pd", "2a", 0, 0, 0.4509], ["Te", "2b", 0, 0.5, 0.1751], ["S", "2b", 0, 0.5, 0.7624]], "relaxed_in": "r²SCAN+rVV10", "starting_structure": "a calculated one from the Open Quantum Materials Database"}, "ground_state": {"method": "r²SCAN+rVV10", "program": "dft", "energy_above_hull_meV_per_atom": 31, "magnetic_order": "none"}, "notes_on_the_results": {"notes": ["Every transition is moved up by 0.81 eV, which makes the least direct gap 2.38 eV, as in HSE06. The band gap in HSE06 is 1.88 eV, and without phonons nothing is absorbed between the two.", "The transition across r²SCAN+rVV10's least direct gap, at the zone-boundary point k = (0.5, 0.5, 0.5), is forbidden or nearly so: its Kane energy 2|p|²/m is under 0.01 eV. The first transition at that point whose mean Kane energy is 1 eV or more lies 1.87 eV higher.", "The polarisations' onsets lie close together: their spread, from where one reaches 1 per μm to where all do, is 0.08 eV.", "Up to 9 eV, the mean ε₂, smoothed by 0.1 eV, has peaks of 8.4 at 2.8 eV, 7.1 at 3.4 eV, 5.7 at 5.7 eV and 4.1 at 7.3 eV.", "The mean index rises by 0.7211 from 656 to 486 nm, for an Abbe number of 2.5, which doesn't count, since the crystal absorbs at or near those wavelengths.", "Sunlight (AM1.5G) offers 17.5 mA/cm² above the band gap of 1.88 eV, of which a film 500 nm thick on a mirror, with no reflection at its front, absorbs 6.2 by direct transitions. With only the radiative loss of a perfect absorber with that gap, a film's efficiency would be 8.9%. With so indirect a gap a real film also absorbs with a phonon's help, as silicon does, and could be far more efficient.", "Spin–orbit coupling, which is left out, narrows the least direct gap by 0.22 eV, and may move the onsets by as much."]}, "run_times": {"this_property": ["HSE06 single point with band energies (5 atoms, 128 k-points, bands at 4 k-points): 33 s on 16 vCPUs (Intel Xeon).", "r²SCAN+rVV10 single point with independent-particle optics (5 atoms, 135 k-points, 64 bands, k·p interpolation between the k-points): 68 s on 4 vCPUs (Intel Xeon).", "r²SCAN+rVV10 single point with independent-particle optics (5 atoms, 135 k-points, 1 k-point for the optics, 16 empty bands): 36 s on 4 vCPUs (Intel Xeon).", "Together these used 16 vCPU-minutes."]}}